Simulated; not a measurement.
{"formula": "Sc2TiGaC", "space_group": "P4/mmm", "property": "orbital make-up of the electronic states", "method": {"name": "r²SCAN, with Löwdin's projections of the states", "program": "our DFT code", "known_error": "In our tests on 61 crystals, our DFT code and VASP agreed within 0.05 eV on a centre and 1 point on a share nine times in ten, but another choice of orbitals often changes a share by 10 to 60% of itself, and typically moves a centre by 0.1 eV, or by 0.3 for an early metal's d and 0.7 for a metal's p."}, "notes": ["Our DFT code projects the states on free atoms' orbitals, made orthogonal by Löwdin's method, and our own script averages over energy, so counts and shares are approximate.", "A shell's centre is the mean energy of the middle 80% of its filled states, over all its element's atoms, and its marks are the means around their 10% and 90% points. Its count includes its share of the bonds, so a formally empty shell has one too.", "Energies are from the Fermi level, and states are counted down to −17 eV. A shell may have gaps between its marks, so its centre is a mean and needn't be a level. Weight in a distant band can pull a mark far out, and the centre too.", "Densities of states are of both spins, and are converged to about 5%, except beside narrow peaks and in dips. Those at the Fermi level are averaged over about 0.1 eV, so beside a steep edge they take in its tail.", "The rest of the states lies in shells that aren't named, such as most elements' outer s, or in no orbital, as between the atoms. Most metals' empty p shells aren't projected on, so their neighbours' counts and shares take in part of that weight.", "The d shell of Sc is wide enough to take in part of the neighbours' states, so its weight in the filled states and at the Fermi level can be too high."], "values": {"filled_shells": {"Sc 3d": {"electrons_per_atom": 1.8, "centre_eV": -2.25, "lower_mark_eV": null, "upper_mark_eV": -0.5}, "Ti 3d": {"electrons_per_atom": 2.7, "centre_eV": -1.94, "lower_mark_eV": -5.3, "upper_mark_eV": -0.3}, "Ga 4s": {"electrons_per_atom": 1.3, "centre_eV": -6.5, "lower_mark_eV": -7.0, "upper_mark_eV": -4.7}, "Ga 4p": {"electrons_per_atom": 2.8, "centre_eV": -1.88, "lower_mark_eV": -3.9, "upper_mark_eV": -1.1}, "C 2p": {"electrons_per_atom": 3.5, "centre_eV": -3.08, "lower_mark_eV": -4.4, "upper_mark_eV": -1.9}}, "states_at_the_fermi_level_per_eV_per_atom": 0.45, "mean_states_per_eV_per_atom_in_ranges_from_the_fermi_level": {"−1.5 to 0 eV": 0.55, "−0.3 to 0 eV": 0.4, "0 to 0.3 eV": 0.52, "0 to 1.5 eV": 0.73}, "shares_at_the_fermi_level_percent": {"Ti 3d": 54, "Sc 3d": 39, "C 2p": 2, "Ga 4p": 1, "the rest": 4}, "states_at_the_fermi_level_per_eV_per_atom_of_its_element": {"Sc 3d": 0.44, "Ti 3d": 1.22, "Ga 4s": 0.003, "Ga 4p": 0.014, "C 2p": 0.049}}, "structure": {"cell": {"a": 4.432, "c": 4.206}, "sites": [["Sc", "2e", 0, 0.5, 0.5], ["Ti", "1a", 0, 0, 0], ["Ga", "1c", 0.5, 0.5, 0], ["C", "1b", 0, 0, 0.5]], "relaxed_in": "r²SCAN", "starting_structure": "a calculated one from the Alexandria database"}, "ground_state": {"method": "r²SCAN", "program": "our DFT code", "energy_above_hull_meV_per_atom": 52, "magnetic_order": "none"}, "notes_on_the_results": {"notes": ["Part of Sc 3d lies far down, among the s bands, which pull its lower mark down to −6.7 eV, so that isn't given as a value.", "Within 1.5 eV of the Fermi level the density of states, per eV and atom and averaged over about 0.1 eV, is highest (1.23) at −1.40 eV. It stays above half of that from −2.33 to −1.07 eV, which reaches beyond those 1.5 eV. Within 1.5 eV of the Fermi level it is lowest (0.14) at −0.60 eV."]}, "run_times": {"this_property": ["Our DFT code, r²SCAN single point with density of states (5 atoms, 576 k-points, 3,600-point k-mesh for the density of states): 23 s on 4 vCPUs (AMD EPYC)."]}}